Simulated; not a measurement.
{"formula": "Sr2RhIrGe2", "space_group": "Ibam", "property": "orbital make-up of the electronic states", "method": {"name": "r²SCAN+rVV10, with Löwdin's projections of the states", "program": "our DFT code", "known_error": "In our tests on 61 crystals, our DFT code and VASP agreed within 0.05 eV on a centre and 1 point on a share nine times in ten, but another choice of orbitals often changes a share by 10 to 60% of itself, and typically moves a centre by 0.1 eV, or by 0.3 for an early metal's d and 0.7 for a metal's p."}, "notes": ["Our DFT code projects the states on free atoms' orbitals, made orthogonal by Löwdin's method, and our own script averages over energy, so counts and shares are approximate.", "A shell's centre is the mean energy of the middle 80% of its filled states, over all its element's atoms, and its marks are the means around their 10% and 90% points. Its count includes its share of the bonds, so a formally empty shell has one too.", "Energies are from the Fermi level, and states are counted down to −12 eV, or −17 for Ge 4s and Ge 4p. A shell may have gaps between its marks, so its centre is a mean and needn't be a level. Weight in a distant band can pull a mark far out, and the centre too.", "Densities of states are of both spins, and are converged to about 5%, except beside narrow peaks and in dips. Those at the Fermi level are averaged over about 0.1 eV, so beside a steep edge they take in its tail.", "The rest of the states lies in shells that aren't named, such as most elements' outer s, or in no orbital, as between the atoms. Most metals' empty p shells aren't projected on, so their neighbours' counts and shares take in part of that weight.", "The empty d shell of Sr is projected on for the shares, and not for the counts.", "The d shell of Sr is wide enough to take in part of the neighbours' states, so its weight at the Fermi level can be too high.", "These states are calculated without spin–orbit coupling, which would split Ir 5d."], "structure": {"cell": {"a": 5.876, "b": 16.982, "c": 5.874}, "sites": [["Sr", "8j", 0.2492, 0.1539, 0], ["Rh", "4a", 0, 0, 0.25], ["Ir", "4b", 0.5, 0, 0.25], ["Ge", "8j", 0.2494, 0.4218, 0]], "relaxed_in": "r²SCAN+rVV10", "starting_structure": "a calculated one from the Alexandria database"}, "values": {"filled_shells": {"Rh 4d": {"electrons_per_atom": 8.5, "centre_eV": -2.79, "lower_mark_eV": -4.8, "upper_mark_eV": -1.3}, "Ir 5d": {"electrons_per_atom": 8.2, "centre_eV": -3.1, "lower_mark_eV": -5.4, "upper_mark_eV": -1.3}, "Ge 4s": {"electrons_per_atom": 1.6, "centre_eV": -8.88, "lower_mark_eV": -10.2, "upper_mark_eV": -2.8}, "Ge 4p": {"electrons_per_atom": 3.2, "centre_eV": -3.21, "lower_mark_eV": -5.2, "upper_mark_eV": -0.8}}, "states_at_the_fermi_level_per_eV_per_atom": 0.47, "mean_states_per_eV_per_atom_in_ranges_from_the_fermi_level": {"−1.5 to 0 eV": 0.52, "−0.3 to 0 eV": 0.75, "0 to 0.3 eV": 0.37, "0 to 1.5 eV": 0.58}, "shares_at_the_fermi_level_percent": {"Sr 4d": 41, "Ge 4p": 18, "Rh 4d": 11, "Ir 5d": 11, "Ge 4s": 4, "the rest": 15}, "states_at_the_fermi_level_per_eV_per_atom_of_its_element": {"Sr 4d": 0.58, "Rh 4d": 0.32, "Ir 5d": 0.32, "Ge 4s": 0.054, "Ge 4p": 0.25}}, "ground_state": {"method": "r²SCAN+rVV10", "program": "our DFT code", "energy_above_hull_meV_per_atom": 13, "magnetic_order": "none"}, "notes_on_the_results": {"notes": ["Within 1.5 eV of the Fermi level the density of states, per eV and atom and averaged over about 0.1 eV, is highest (1.45) at the lower end of that range. Within 1.5 eV of the Fermi level it is lowest (0.14) at −0.60 eV."]}, "run_times": {"this_property": ["Our DFT code, r²SCAN+rVV10 single point with density of states, 2 runs (12 atoms, 7×7×7 k-mesh, 12×12×12 k-mesh for the density of states): 56 s to 1.9 min each on 16 vCPUs.", "Of these, the runs added for the analysis of the shells (methods run: r²SCAN+rVV10) used 15 vCPU-minutes.", "Of these, the runs added for the analysis of the Fermi level (methods run: r²SCAN+rVV10) used 30 vCPU-minutes.", "A calculation may also rest on runs that weren't added for it."]}}